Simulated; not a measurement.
{"material": "amorphous ZnSnO₃", "defect": "Y in place of Sn", "method": "These results are calculated by density functional theory, in the hybrid HSE06 unless a key names another functional. The film is modelled by 6 periodic cells, with no surface, which were chosen from 8 for a low energy and a wide gap. First the learned potential PET-MAD-S 1.6 quenched them from the melt at about 60 K/ps, with springs to keep hot anions from pairing. r²SCAN then aged each by keeping whichever of over 100 local disturbances lowered it, and r²SCAN+rVV10 relaxed it to zero stress. Plain r²SCAN then relaxed its atoms once more. Each site is a random Sn atom of a cell. The film only relaxes about the defect, and isn't melted or annealed with it, so an impurity that was there during growth may be bonded otherwise. Our plane-wave PAW DFT code relaxed each charge at fixed volume and spin, first in r²SCAN (500 eV) from distorted starts and from the neighbouring charges' structures, and then in HSE06 (450 eV) from the best of those, at the k-point (¼, ¼, ¼), with Γ too for the band edges. Spin–orbit coupling and zero-point motion are left out. Charged cells have Kumagai and Oba's correction, and vertical levels that of Gake et al., both in our own code, with the film's dielectric constants from perturbation theory in r²SCAN, at Γ in one to three of its cells.", "known_error": "In our tests, mostly on vacancies, H and main-group guests in oxides and nitrides, a site's thermodynamic level in HSE06 moved by 0.05 eV in VASP at the same structures (root mean square), by 0.2 in a cell four times as large, and by 0.2 with 60% more starts, which moved a mean of six sites by 0.1. Most hardly moved, and a few by 1 eV or more. Those starts moved HSE06's vertical levels by 0.4 eV, and formation energies in both HSE06 and r²SCAN by 0.2, apart from two sites in Si₃N₄. Where we compared them, HSE06's gaps of such cells lay from about 1.5 eV under measured ones (SiO₂ and AlN) to about 1 over (Nb₂O₅), so whether a level near an edge is in a real film's gap isn't settled.", "check_against_measurements": "In HSE06, eleven vertical levels in amorphous oxides were 0.9 eV from measured absorption, photoemission and detrapping energies (root mean square), which misses our bar of 0.6, though an absorption also has the attraction that these leave out. The error in a change was 1.2 eV, against 2.1 for predicting none. HSE06's thermodynamic levels in two silicate glasses failed against redox potentials in melts: under 80% of pairs were in order, and changes were worse than predicting none. A melt compensates each charge and these cells don't, and the errors follow the defect's charge, by about 1 eV for each unit.", "definitions": "A level is the Fermi level at which two relaxed charges are equal in energy, whatever barrier lies between them. A vertical level keeps the atoms of its first charge, and has no attraction between electron and hole. Each method's edges are its own highest filled and lowest empty levels of the same cell with nothing added. They can be tail states, and they and the film's own traps can lie on the miscoordinated atoms that a fast quench leaves. U is the level at which a charge gains an electron less that at which it loses one. It is given only at sites where every carrier is on or beside the defect, and the spin on the Y changes in both steps with no bond between anions made or broken, so its mean needn't be the difference of the mean levels. A carrier counts as spread if under about half of it lies in a sphere of 15 atoms' volume. So small a cell can't hold a shallow, hydrogen-like state. A state with no unpaired electron is spin-restricted. Each method has its own state of each charge, which is the lowest that it found, except that one with a spread carrier has to be 0.7 eV lower to count, and one with a carrier trapped elsewhere 0.5 eV. Charges that weren't tried can be lower, as the film itself can trap further carriers. A bond is any contact within 0.45 Å of the covalent radii's sum that no third atom bridges at over 80°. Formation energies have the Fermi level at the method's own valence edge, and exchange atoms with hcp Y and grey Sn. They leave out what the glass itself gained, where undoing the defect shows a gain. If the Y held all the change, its formal valence would be the charge plus 4. An atom's spin or share is that in its Voronoi cell.", "charges_tried": ["0", "−1"], "site": "3 of 6", "place_angstrom": [6.08, 0.25, 10.08], "bonds_of_the_Sn_that_was_there_in_r2scan": "O at 2.00, O at 2.02, O at 2.03, O at 2.08, O at 2.12, O at 2.28 Å", "the_host_cells_atoms_by_number_of_bonds_in_r2scan": {"O": {"2": 1, "3": 41, "4": 21}, "Sn": {"5": 8, "6": 13}, "Zn": {"3": 1, "4": 14, "5": 4, "6": 2}}, "structure_before_relaxing_made_from_the_r2scan_host": {"lattice_angstrom": [[10.747, 0.144, -0.182], [0.147, 10.526, 0.049], [-0.184, 0.046, 11.18]], "positions_angstrom": {"O1": [6.82, 2.32, 3.03], "O2": [4.35, 3.52, 1.99], "O3": [1.56, 0.94, 6.04], "O4": [7.08, 4.97, 2.16], "O5": [7.14, 5.18, 10.19], "O6": [6.42, 7.55, 11.11], "O7": [0.71, 6.9, 3.34], "O8": [3.23, 8.12, 7.2], "O9": [0.74, 7.63, 8.94], "O10": [10.51, 2.65, 7.23], "O11": [6.97, 9.9, 4.93], "O12": [10.38, 9.88, 4.13], "O13": [8.14, 3.71, 7.45], "O14": [9.22, 7.09, 1.08], "O15": [3.57, 2.72, 4.44], "O16": [8.65, 7.45, 4.79], "O17": [3.98, 8.42, 2.37], "O18": [5.56, 3.56, 8.51], "O19": [9.0, 10.28, 1.5], "O20": [3.34, 8.8, 10.35], "O21": [5.9, 2.5, 5.88], "O22": [1.92, 6.29, 5.55], "O23": [2.6, 9.15, 4.46], "O24": [1.3, 2.21, 9.91], "O25": [6.49, 4.95, 4.73], "O26": [5.84, 9.94, 0.78], "O27": [9.66, 2.1, 3.39], "O28": [3.05, 2.8, 7.58], "O29": [10.32, 4.84, 9.75], "O30": [8.89, 2.28, 9.84], "O31": [3.14, 5.52, 3.11], "O32": [10.57, 8.87, 6.55], "O33": [1.15, 9.35, 1.92], "O34": [1.94, 5.27, 8.32], "O35": [4.54, 6.24, 0.67], "O36": [6.33, 1.92, 11.17], "O37": [4.6, 0.31, 3.54], "O38": [4.3, 4.94, 6.59], "O39": [1.01, 3.81, 4.9], "O40": [1.94, 10.29, 8.63], "O41": [1.55, 3.63, 1.38], "O42": [9.92, 10.72, 8.69], "O43": [3.38, 4.0, 10.57], "O44": [7.91, 9.71, 10.26], "O45": [10.13, 5.88, 6.5], "O46": [10.47, 9.08, 10.67], "O47": [4.6, 10.59, 6.8], "O48": [6.67, 6.29, 7.18], "O49": [10.79, 1.36, 0.62], "O50": [6.79, 7.93, 2.67], "O51": [8.1, 8.82, 7.16], "O52": [8.65, 0.95, 5.89], "O53": [4.24, 0.82, 9.42], "O54": [1.63, 6.42, 0.53], "O55": [9.17, 5.02, 3.72], "O56": [5.76, 8.98, 8.79], "O57": [9.34, 3.94, 0.85], "O58": [4.66, 6.38, 8.94], "O59": [1.47, 1.1, 3.34], "O60": [4.83, 7.46, 4.8], "O61": [6.83, 0.99, 8.24], "O62": [3.39, 1.13, 1.27], "O63": [8.62, 7.1, 9.06], "Sn64": [8.69, 1.75, 7.75], "Sn65": [4.8, 8.21, 0.55], "Sn66": [8.45, 3.46, 2.54], "Sn67": [10.47, 0.45, 2.45], "Sn68": [0.3, 7.62, 1.49], "Sn69": [7.52, 6.29, 3.62], "Sn70": [10.86, 5.73, 4.62], "Sn71": [1.47, 1.63, 7.98], "Sn72": [10.66, 3.22, 10.93], "Sn73": [2.84, 7.24, 4.0], "Sn74": [9.73, 8.71, 8.5], "Sn75": [3.09, 5.03, 1.15], "Sn76": [2.69, 2.49, 2.64], "Sn77": [3.8, 9.54, 8.42], "Sn78": [9.28, 0.36, 10.7], "Sn79": [6.56, 6.97, 9.16], "Sn80": [8.96, 9.43, 5.39], "Sn81": [5.5, 9.03, 3.79], "Sn82": [6.33, 4.29, 6.68], "Sn83": [3.76, 4.58, 8.67], "Zn84": [6.49, 9.94, 7.06], "Zn85": [1.63, 7.0, 7.34], "Zn86": [8.45, 6.78, 6.69], "Zn87": [1.22, 9.57, 5.7], "Zn88": [3.29, 12.52, 10.73], "Zn89": [3.48, 0.83, 5.2], "Zn90": [1.49, 9.11, 10.17], "Zn91": [2.88, 10.1, 2.59], "Zn92": [0.2, 2.08, 5.11], "Zn93": [7.9, 8.67, 1.0], "Zn94": [4.91, 1.86, 7.58], "Zn95": [9.08, 5.74, -0.34], "Zn96": [4.62, 6.89, 6.7], "Zn97": [2.78, 4.05, 5.71], "Zn98": [1.08, 5.97, 9.87], "Zn99": [5.31, 3.67, 3.74], "Zn100": [6.99, 3.27, 9.94], "Zn101": [7.03, 1.41, 4.76], "Zn102": [5.46, 1.4, 1.66], "Zn103": [10.04, 4.49, 7.8], "Zn104": [6.26, 5.5, 0.57], "Y105": [6.08, 0.25, 10.08]}}, "gap_in_hse06_ev": 2.51, "gap_in_r2scan_ev": 1.28, "levels": [{"charges": "0/−1", "above_valence_edge_in_hse06_ev": 1.05, "below_conduction_edge_in_hse06_ev": 1.46, "above_valence_edge_in_r2scan_ev": 0.32, "notes_on_hse06": ["Here the spin changes on the atoms beside the Y, and hardly on the Y itself."]}], "vertical_levels": [{"from_charge": "0", "to_charge": "−1", "above_valence_edge_in_hse06_ev": 2.9, "below_conduction_edge_in_hse06_ev": -0.4, "notes_on_hse06": ["Here it lies within the conduction band."]}], "states_in_hse06": [{"charge": "0", "unpaired_electrons": 1, "carriers": "on or beside the defect", "lowest_of_the_charges_tried_at_fermi_levels": "below 1.05 eV", "formation_energy_in_r2scan_ev": -3.53, "bonds_of_the_added_Y": "O at 2.17, O at 2.23, O at 2.25, O at 2.25, O at 2.42, O at 2.65, O at 2.74 Å", "atoms_with_most_spin": [{"atom": "O44", "spin": 0.52, "from_the_added_atom_angstrom": 2.2, "bonds": "Sn at 2.06, Y at 2.23, Sn at 2.33 Å"}, {"atom": "O61", "spin": 0.44, "from_the_added_atom_angstrom": 2.7, "bonds": "Sn at 2.04, Zn at 2.07, Zn at 2.24, Y at 2.74 Å"}], "other_minima": [{"uncorrected_energy_over_this_in_hse06_ev": 0.13, "unpaired_electrons": 1, "carriers": "some trapped elsewhere in the film"}, {"uncorrected_energy_over_this_in_hse06_ev": 0.3, "unpaired_electrons": 1, "carriers": "some trapped elsewhere in the film"}, {"uncorrected_energy_over_this_in_hse06_ev": 0.41, "unpaired_electrons": 1, "carriers": "some trapped elsewhere in the film"}, {"uncorrected_energy_over_this_in_hse06_ev": 0.89, "unpaired_electrons": 1}], "unpaired_electrons_tried_in_either_method": [1], "starts": {"HSE06": 5, "r²SCAN": 14}, "largest_force_ev_per_angstrom": 0.027, "relaxed_positions_of_atoms_that_moved_over_0.15_angstrom": {"O1": [6.36, 2.21, 3.0], "O2": [4.01, 3.52, 2.03], "O3": [1.72, 0.88, 6.21], "O4": [6.84, 4.78, 1.99], "O5": [7.03, 5.31, 10.27], "O6": [6.4, 8.21, 10.92], "O8": [3.07, 8.27, 7.3], "O10": [10.68, 2.71, 7.15], "O12": [9.5, 9.47, 3.29], "O16": [8.48, 7.32, 4.69], "O17": [3.83, 8.37, 2.49], "O19": [8.69, 10.43, 0.9], "O20": [3.46, 8.75, 10.47], "O21": [6.12, 2.37, 5.98], "O22": [1.86, 6.1, 5.54], "O23": [2.11, 9.01, 4.47], "O24": [1.39, 2.33, 9.99], "O26": [5.76, 9.97, 1.46], "O27": [8.99, 1.93, 3.0], "O28": [3.2, 2.72, 7.81], "O30": [9.08, 2.27, 9.64], "O32": [10.61, 8.89, 6.33], "O33": [0.96, 9.45, 1.87], "O36": [6.68, 2.48, 11.33], "O37": [4.26, 0.11, 3.86], "O39": [1.02, 3.67, 4.52], "O40": [2.14, 10.37, 8.84], "O41": [1.43, 3.77, 1.35], "O42": [10.25, 10.77, 8.41], "O43": [3.71, 4.01, 10.67], "O44": [8.1, 9.93, 9.51], "O45": [10.1, 5.79, 6.36], "O47": [4.67, 10.69, 7.03], "O48": [6.71, 6.14, 7.23], "O50": [6.64, 7.72, 2.64], "O51": [8.18, 8.79, 6.95], "O52": [9.01, 0.96, 5.62], "O53": [4.48, 0.78, 9.74], "O55": [9.15, 4.92, 3.53], "O56": [5.72, 8.62, 8.25], "O57": [9.27, 3.97, 0.72], "O59": [0.98, 1.17, 3.46], "O60": [4.67, 7.6, 4.96], "O61": [7.12, 0.89, 8.15], "O62": [3.04, 1.18, 1.58], "Sn64": [8.87, 1.72, 7.52], "Sn65": [4.86, 8.17, 0.77], "Sn66": [7.87, 3.05, 1.83], "Sn67": [10.13, 0.47, 2.28], "Sn69": [7.53, 6.04, 3.45], "Sn70": [10.76, 5.58, 4.46], "Sn71": [1.56, 1.64, 8.1], "Sn74": [9.7, 8.73, 8.32], "Sn76": [2.26, 2.65, 2.86], "Sn77": [3.97, 9.57, 8.62], "Sn78": [9.52, 0.36, 10.38], "Sn80": [9.01, 9.29, 5.16], "Zn85": [1.67, 6.82, 7.33], "Zn86": [8.39, 6.71, 6.56], "Zn87": [1.69, 9.43, 6.28], "Zn88": [3.32, 12.51, 10.94], "Zn89": [3.65, 1.06, 5.49], "Zn90": [1.58, 8.94, 10.11], "Zn91": [2.59, 10.09, 2.87], "Zn92": [0.26, 1.9, 5.24], "Zn93": [7.93, 8.61, 1.32], "Zn94": [5.08, 1.79, 7.92], "Zn96": [4.67, 7.01, 6.88], "Zn97": [2.85, 4.31, 5.47], "Zn99": [5.19, 3.77, 3.58], "Zn100": [7.36, 3.44, 9.62], "Zn101": [7.24, 1.48, 4.6], "Zn102": [4.91, 1.14, 2.27], "Zn104": [5.74, 4.68, 0.27], "Y105": [6.36, 0.33, 10.73]}}, {"charge": "−1", "unpaired_electrons": 0, "lowest_of_the_charges_tried_at_fermi_levels": "above 1.05 eV", "formation_energy_in_r2scan_ev": -3.2, "correction_included_in_hse06_ev": 0.11, "bonds_of_the_added_Y": "O at 2.21, O at 2.21, O at 2.32, O at 2.37, O at 2.46, O at 2.51, O at 2.70, O at 2.84 Å", "other_minima": [{"uncorrected_energy_over_this_in_hse06_ev": 0.25, "unpaired_electrons": 0}, {"uncorrected_energy_over_this_in_hse06_ev": 0.26, "unpaired_electrons": 0}], "unpaired_electrons_tried_in_either_method": [0], "starts": {"HSE06": 3, "r²SCAN": 11}, "largest_force_ev_per_angstrom": 0.034, "relaxed_positions_of_atoms_that_moved_over_0.15_angstrom": {"O1": [6.33, 2.17, 2.92], "O2": [4.04, 3.55, 2.03], "O3": [1.69, 0.9, 6.21], "O4": [6.91, 4.77, 1.92], "O6": [6.49, 8.07, 10.95], "O8": [3.09, 8.26, 7.33], "O9": [0.63, 7.67, 8.82], "O10": [10.64, 2.74, 7.16], "O12": [9.41, 9.51, 3.26], "O16": [8.45, 7.33, 4.71], "O17": [3.87, 8.39, 2.48], "O19": [8.73, 10.49, 0.9], "O20": [3.52, 8.75, 10.45], "O21": [6.04, 2.45, 5.81], "O23": [2.22, 9.07, 4.54], "O24": [1.41, 2.34, 9.98], "O25": [6.35, 4.94, 4.61], "O26": [5.84, 9.97, 1.26], "O27": [8.95, 1.95, 3.01], "O28": [3.16, 2.73, 7.82], "O30": [9.11, 2.23, 9.67], "O32": [10.58, 8.89, 6.3], "O33": [0.96, 9.47, 2.1], "O34": [1.96, 5.28, 8.49], "O36": [6.68, 2.4, 11.24], "O37": [4.29, 0.13, 3.79], "O39": [1.0, 3.74, 4.6], "O40": [2.16, 10.37, 8.83], "O41": [1.45, 3.77, 1.33], "O42": [10.32, 10.79, 8.4], "O43": [3.74, 4.03, 10.65], "O44": [8.39, 9.65, 9.62], "O46": [10.74, 9.06, 10.77], "O47": [4.66, 10.69, 6.97], "O50": [6.64, 7.74, 2.65], "O51": [8.12, 8.89, 6.9], "O52": [8.97, 0.98, 5.64], "O53": [4.5, 0.8, 9.69], "O55": [9.17, 4.97, 3.54], "O56": [5.85, 8.83, 8.49], "O59": [0.98, 1.25, 3.47], "O60": [4.65, 7.58, 4.96], "O61": [7.04, 1.05, 8.17], "O62": [3.09, 1.17, 1.52], "O63": [8.6, 7.04, 8.74], "Sn64": [8.84, 1.71, 7.56], "Sn65": [4.92, 8.18, 0.75], "Sn66": [7.81, 2.96, 1.74], "Sn67": [10.13, 0.51, 2.3], "Sn69": [7.53, 6.04, 3.42], "Sn70": [10.74, 5.64, 4.49], "Sn74": [9.64, 8.75, 8.26], "Sn75": [3.04, 5.14, 1.25], "Sn76": [2.31, 2.62, 2.78], "Sn77": [4.0, 9.6, 8.61], "Sn78": [9.63, 0.28, 10.4], "Sn80": [8.96, 9.31, 5.13], "Zn85": [1.63, 6.85, 7.35], "Zn87": [1.66, 9.45, 6.32], "Zn88": [3.39, 12.51, 10.87], "Zn89": [3.62, 1.04, 5.44], "Zn90": [1.66, 8.9, 10.07], "Zn91": [2.64, 10.1, 2.87], "Zn92": [0.27, 1.98, 5.26], "Zn93": [7.95, 8.67, 1.33], "Zn94": [5.08, 1.82, 7.88], "Zn95": [8.95, 5.66, -0.1], "Zn96": [4.6, 6.95, 6.85], "Zn97": [2.79, 4.32, 5.43], "Zn98": [0.93, 6.06, 9.91], "Zn99": [5.18, 3.65, 3.65], "Zn100": [7.31, 3.4, 9.57], "Zn101": [7.26, 1.5, 4.57], "Zn102": [4.98, 1.05, 2.11], "Zn104": [5.75, 4.72, 0.24], "Y105": [6.5, 0.19, 10.41]}}]}